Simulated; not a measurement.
{"step": "CHNH* → CNH* + H*", "face": "IrAl(110)", "about": "Part of a network of reactions for the thermal atomic layer deposition of IrAl on itself. The slab was cut from the crystal at rev-vdW-DF2's lattice (a = 3.006 Å), and is 6.5 Å thick, with its lowest 50% of atoms held and Al and Ir outermost. In rev-vdW-DF2 it had the lowest surface energy, by only 1 to 3%, of 8 endings of 5 low-index faces that aren't polar, each in its smallest cell, at chemical potentials midway between those of the film's equilibria with its two neighbouring solids. In rev-vdW-DF2's tests of this slab with Cl, CO and an adatom, a finer k-mesh than the energies' moved an energy of adsorption by up to 0.04 eV (2.2%), a wider cell (where the site was the same) by 0.02 eV (1.0%), and more held layers by 0.08 eV (4.1%), where the percentages are of those energies' mean size.", "method": "Plane-wave PAW DFT in our DFT code. rev-vdW-DF2 made the structures and vibrations, from starts that learned potentials proposed, and r²SCAN+rVV10, optB88-vdW and RPBE are single points on those structures. optB88-vdW is close kin to rev-vdW-DF2, so their agreement shows little, and RPBE has no dispersion, so it binds large fragments too weakly. A star marks what is adsorbed. Each fragment is alone in its cell on a clean face, where a film that grows is crowded and rough. Energies are electronic, with no zero-point energy unless they say so. The slab is Al32Ir32, with its lowest 32 atoms held, in a cell of 1.02 nm² by 22.5 Å, with a dipole correction. Its k-mesh is 2×2 shifted for structures and 3×3 for energies, which are extrapolated from a Gaussian smearing of 0.2 eV. Each energy had a search for lower electronic states. rev-vdW-DF2's also tested for a magnet, and the other methods have spin only where it found one. Wavenumbers are with the slab held still, so by the reduced mass the stretch of a bond to one of its atoms is too low, by up to about half where that atom is much the lighter. Reactants and products are each at their lowest found, and apart, from runs that aren't among those timed here. Atoms count as bonded within 1.22 times the sum of their covalent radii plus 0.1 Å, and hollows of different stacking aren't told apart.", "search": "The learned potential PET-MAD began 18 scans and 40 guesses with the bonds half made, and refined the lowest, which it also tried at 24 other places. Another learned potential climbed from 32 copies of the lowest tops. DFT tried 3 of the lowest paths, and a lower one may exist. Moves between sites and conformers are taken to be faster than the step. One calculator jumped between all these structures, which is the likely cause of any warning on its trajectory's energy.", "known_errors": ["Against 15 barriers of small molecules on Ru, Rh, Ir and NiAl, derived from measurements (three are those of functionals that match molecular beams, one of them RPBE), the mean absolute error was 0.41 eV (46% of the mean size) in rev-vdW-DF2, 0.50 (55%) in r²SCAN+rVV10, 0.35 (39%) in optB88-vdW and 0.16 (18%) in RPBE. On average rev-vdW-DF2 put the 7 from the gas 0.56 eV (77%) too low, the 5 splittings on the surface 0.29 eV (31%) too low and the 3 recombinations 0.28 eV (22%) too high. In rev-vdW-DF2, 29 differences between them of over 0.2 eV (0.87 on average) were 58% off, and 86% had the right sign. So rev-vdW-DF2 missed our pass mark (0.2 eV and 25%, with differences under 50% off and 85% right in sign). RPBE met it. Trends between faces are barely tested. No measured case had a halogen, a precursor or a large ligand, or was on Mo or a silicide.", "A random 162 steps were searched again on PET-MAD alone, about three times as hard and from another seed. In rev-vdW-DF2 its top was over 0.1 eV lower (about 14% of a typical barrier) in 24, and that much higher in 11. Only 10 of the lower ones were converged saddles that lead to the products, and those were at most 0.5 eV lower.", "As a test of the program alone, VASP made r²SCAN+rVV10 single points on the same structures for 1099 steps of smaller fragments without spin. Its barriers differed from our DFT code's by a mean 0.004 eV (0.6% of their mean size), and by at most 0.03."], "outcome": "The top is a saddle that was converged on DFT's forces, with a negative curvature along its mode. DFT relaxations from its two sides gave the structures before and after it. Those could stop at 0.05 eV/Å, so either may be a shelf and no true minimum.", "top_above_the_reactants_eV": {"rev-vdW-DF2": 1.14, "r²SCAN+rVV10": 1.17, "optB88-vdW": 1.17, "RPBE": 1.08, "range": "0.09 eV, 8% of their mean size (0.03 eV without RPBE)"}, "reaction_energy_eV": {"rev-vdW-DF2": -0.18, "r²SCAN+rVV10": -0.2, "optB88-vdW": -0.2, "RPBE": -0.45, "range": "0.27 eV, 105% of their mean size (0.02 eV without RPBE)", "signs": "agree"}, "rates": {"about": "By transition-state theory, at kT/h over the highest in free energy of the top and the two sides, with no tunnelling, diffusion or count of equivalent paths. Where two fragments meet, a constant is per site, and is to be multiplied by both coverages. The adsorbate's atoms vibrate harmonically on a rigid slab, with imaginary modes and those under 50 cm⁻¹ raised to that, which understates the entropy of what is loosely bound.", "°C": [200, 300, 400], "forward": {"rev-vdW-DF2_zero_point_change_to_the_top_eV": -0.17, "rev-vdW-DF2_prefactor_over_the_top_at_300_°C_per_s": "1.5e+13", "log10_rate_constant_per_s": {"rev-vdW-DF2": [2.7, 4.6, 5.9], "r²SCAN+rVV10": [2.3, 4.3, 5.7], "optB88-vdW": [2.4, 4.3, 5.7], "RPBE": [3.3, 5.1, 6.4], "range": [1.0, 0.8, 0.7], "range_without_RPBE": [0.4, 0.3, 0.2]}}, "backward": {"rev-vdW-DF2_zero_point_change_to_the_top_eV": 0.02, "rev-vdW-DF2_prefactor_over_the_top_at_300_°C_per_s": "1.4e+11", "log10_rate_constant_per_s": {"rev-vdW-DF2": [-3.0, -0.6, 1.1], "r²SCAN+rVV10": [-3.7, -1.1, 0.6], "optB88-vdW": [-3.6, -1.1, 0.7], "RPBE": [-5.4, -2.5, -0.6], "range": [2.4, 1.9, 1.7], "range_without_RPBE": [0.7, 0.5, 0.5]}}}, "in_rev-vdW-DF2": {"apart": {"CHNH*": "C to 2 Ir; N to 1 Al and 1 Ir", "CNH*": "C to 1 Ir", "H*": "H to 1 Ir"}, "along_the_path": {"before": {"eV_against_the_top_on_the_structures_mesh": -1.12, "parting_C1–H2_Å": 1.1, "bonded": "C to 2 Ir; N to 1 Al and 1 Ir"}, "top": {"eV_against_the_top_on_the_structures_mesh": 0.0, "parting_C1–H2_Å": 1.44, "bonded": "C to 1 Al and 2 Ir; H to 1 Ir; N to 1 Al"}, "after": {"eV_against_the_top_on_the_structures_mesh": -1.33, "parting_C1–H2_Å": 3.22, "bonded": "C to 1 Ir; H to 1 Ir"}}, "at_the_top": {"bonds_to_the_slab_Å": {"C1–Ir(s)": [1.99, 2.21], "C1–Al(s)": [2.2], "H2–Ir(s)": [1.72], "N3–Al(s)": [2.07]}, "own_bonds_Å": {"C1–N3": 1.31, "N3–H4": 1.03}, "bader_charge_e": -0.74, "bader_charges_e": {"C1": 0.16, "H2": -0.02, "N3": -1.25, "H4": 0.37}, "work_function_eV": {"clean": 5.22, "with_it": 4.94}, "d_band_centre_of_the_bonded_atoms_when_clean_eV": -1.69, "largest_move_of_a_slab_atom_Å": 0.3, "wavenumbers_cm-1": "713i 185 252 353 368 565 721 752 1089 1376 1708 3316", "structure_Å": "C1 0.00 0.00 1.28; H2 0.01 1.41 1.54; N3 0.89 -0.61 2.03; H4 1.55 -0.01 2.54; Al(s) 1.54 -1.03 0.10; Ir(s) -1.22 -0.68 -0.13; Ir(s) 0.37 1.66 -0.12"}}, "run_times": ["a search for a fragment's poses with the learned potential PET-MAD (68 atoms): 111 s on 16 vCPUs (Intel Xeon).", "a search for a step's saddles with the learned potential PET-MAD (68 atoms): 852 s on 16 vCPUs (AMD EPYC).", "rev-vdW-DF2 search for a saddle and its ends in our DFT code, with the learned potential PET-MAD choosing the steps (68 atoms): 881 s on 16 vCPUs (Intel Xeon).", "rev-vdW-DF2 relaxation of a slab in our DFT code (64 atoms): 18 s on 16 vCPUs (AMD EPYC).", "rev-vdW-DF2 single point on a slab in our DFT code, with a search for lower electronic states, 3 runs (64 to 68 atoms): 18 to 475 s each on 16 vCPUs (AMD EPYC, Intel Xeon).", "r²SCAN+rVV10 single point on a slab in our DFT code, with a search for lower electronic states, 2 runs (64 to 68 atoms): 67 to 95 s each on 16 vCPUs (AMD EPYC).", "optB88-vdW single point on a slab in our DFT code, with a search for lower electronic states, 2 runs (64 to 68 atoms): 24 to 33 s each on 16 vCPUs (AMD EPYC).", "RPBE single point on a slab in our DFT code, with a search for lower electronic states, 2 runs (64 to 68 atoms): 18 to 28 s each on 16 vCPUs (AMD EPYC, Intel Xeon).", "searches for saddles and their ends with a learned potential, and not DFT (68 atoms): 20 s on one shared H100.", "rev-vdW-DF2 force constants of an adsorbate by finite differences in our DFT code (68 atoms): 322 s on 16 vCPUs (Intel Xeon)."]}